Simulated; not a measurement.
{"formula": "CaZnF4", "space_group": "I4_1/a", "property": "electric field gradients and quadrupole couplings", "method": {"name": "r²SCAN", "program": "dft", "known_error": "In our tests on 74 crystals, 83 quadrupole couplings of various elements lay typically 10% from the measured ones, and within 25% four times in five, though small ones can be far off."}, "notes": ["The gradients are for atoms at rest. Vzz is the tensor's principal value of largest size. A coupling is the size of eQVzz/h, for the isotope's tabulated quadrupole moment Q (Stone, IAEA, INDC(NDS)-0833, 2021).", "The remaining notes are on the crystal's structure and ground state.", "The gap of a halide in r²SCAN is typically 25 to 35% too narrow, by our tests."], "caution": "The crystal's structure or ground state is in some doubt; see the notes after the results.", "structure": {"origin_choice": 2, "cell": {"a": 5.256, "c": 10.988}, "sites": [["Ca", "4a", 0, 0.25, 0.125], ["Zn", "4b", 0, 0.25, 0.625], ["F", "16f", 0.1795, 0.0095, 0.2857]], "relaxed_in": "r²SCAN", "starting_structure": "a measured one from the Crystallography Open Database"}, "values": {"sites": {"Ca": {"Vzz_1e21_V_per_m2": -0.52, "asymmetry": 0.0, "isotope": "43Ca", "quadrupole_coupling_size_MHz": 0.517, "highest_NQR_line_MHz": 0.111}, "Zn": {"Vzz_1e21_V_per_m2": 3.07, "asymmetry": 0.0, "Vzz_axis": "along c", "isotope": "67Zn", "quadrupole_coupling_size_MHz": 9.05, "highest_NQR_line_MHz": 2.72}, "F": {"Vzz_1e21_V_per_m2": 6.54, "asymmetry": 0.23}}}, "ground_state": {"method": "r²SCAN", "program": "dft", "energy_above_hull_meV_per_atom": 13, "magnetic_order": "none"}, "notes_on_the_results": {"notes": ["The remaining notes are on the crystal's structure and ground state.", "Learned potentials relaxed some other structures of this formula and put them higher, and DFT didn't calculate them, so one may still be lower."]}, "run_times": {"this_property": ["r²SCAN single point with electric field gradients (12 atoms, 245 k-points): 7 s on 4 vCPUs (AMD EPYC)."]}}